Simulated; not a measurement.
{"formula": "ZrNb2Sn", "space_group": "Cmcm", "property": "plasma frequency and Fermi velocity", "method": {"name": "r²SCAN", "program": "The DFT code and BoltzTraP2 26.3.1", "known_error": "In our tests on 28 metals, its plasma frequencies missed the measured ones by 13% in the median and were mostly too high, most of all in the magnets Fe and FeSn, at 1.7 and 2.6 times the measured."}, "notes": ["BoltzTraP2 interpolated the bands from 572 irreducible k-points. The sums over the Fermi surface are at 300 K, without spin–orbit coupling. The plasma frequency is Drude's, unscreened. All electrons are taken to have one mean free path λ, which isn't calculated. Correlations that make electrons heavier are left out."], "values": {"plasma_frequency_eV": 4.08, "rms_fermi_velocity_1e5_m_per_s": 4.02, "resistivity_times_mean_free_path_1e-16_ohm_m2": 13.2, "lowest_plasma_frequency_eV": 2.5, "highest_plasma_frequency_eV": 4.98, "resistivity_times_mean_free_path_along_best_axis_1e-16_ohm_m2": 9.1, "resistivity_times_mean_free_path_along_worst_axis_1e-16_ohm_m2": 25.8}, "structure": {"cell": {"a": 4.212, "b": 20.658, "c": 3.779}, "sites": [["Zr", "4c", 0, 0.1957, 0.25], ["Nb", "4c", 0, 0.5558, 0.25], ["Nb", "4c", 0, 0.9421, 0.25], ["Sn", "4c", 0, 0.3389, 0.25]], "relaxed_in": "r²SCAN", "starting_structure": "a calculated one from the Alexandria database"}, "ground_state": {"method": "r²SCAN", "program": "dft", "energy_above_hull_meV_per_atom": 50, "magnetic_order": "none"}, "notes_on_the_results": {"notes": ["The plasma frequency is 4.98 eV along c, 4.34 along a and 2.50 along b, with a root mean square of 4.08. On their own k-mesh, these sums have 0.81 states per eV and atom at the Fermi level.", "The resistivity times λ is 9.10 × 10⁻¹⁶ Ω m² along c, 12.8 along a and 25.8 along b, with a harmonic mean of 13.2."]}, "run_times": {"this_property": ["r²SCAN single point with band energies (8 atoms, 288 k-points, bands at 96 k-points): 24 s on 4 vCPUs (AMD EPYC).", "r²SCAN single point with band energies, 4 runs (8 atoms, 288 k-points): from 10 s (bands at 224 k-points) to 19 s (bands at 320 k-points) on 16 vCPUs (AMD EPYC), summing to 59 s.", "BoltzTraP2, band interpolation and Boltzmann transport, 3 runs (8 atoms, 6 bands): from 4 s (96 irreducible k-points) to 5 s (572 irreducible k-points) on 4 vCPUs (AMD EPYC), summing to 13 s.", "Together these used 18 vCPU-minutes."]}}